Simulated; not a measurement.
{"formula": "Na3Fe2Se4", "space_group": "Pnma", "property": "magnetic ordering temperature, exchange couplings and magnons", "method": {"name": "r²SCAN linear response, with a classical Monte Carlo", "program": "The DFT code and UppASD 6.0.2", "known_error": "On insulators it came within a fifth of the measured ordering temperature for 10 of 16 in our first test, but within a quarter for only 3 of 11 in a second, where it gave 0.5 to 5 times the measured one."}, "notes": ["These values belong to the calculated collinear order, which may well not be the real one, and another order would have others.", "The spins are turned slightly, with all the electrons free to relax, and the energy is mapped on E = −Σ J e·e over pairs of unit vectors, so a positive J favours parallel spins.", "The magnons are from linear spin-wave theory without anisotropy.", "The response is on a k-mesh of 45 points, with 372 empty bands and a smearing of 0.05 eV.", "The Curie–Weiss temperature is much rougher than an ordering temperature, and can have the wrong sign where couplings compete.", "A coupling's neighbours are the number of such pairs that an atom of its first site has, on average.", "With the same couplings, quantum spins S would have mean-field and Curie–Weiss temperatures (S + 1)/S times as large as these classical ones.", "For Cr, Mn, Fe and Ni, r²SCAN's couplings are about 1.1 to 1.7 times too strong (judging by Alaei et al., arXiv:2504.15764). Classical spins order too low, which partly hides that in the temperature.", "An element's sites are numbered as they come in the structure.", "The remaining notes are on the crystal's structure and ground state.", "r²SCAN can choose the wrong magnetic order, or give one to a crystal that really has none."], "caution": "The crystal's structure or ground state is in some doubt; see the notes after the results.", "structure": {"cell": {"a": 6.939, "b": 10.908, "c": 11.189}, "sites": [["Na", "4c", 0.073, 0.25, 0.2402], ["Na", "8d", 0.037, 0.0851, 0.8547], ["Fe", "8d", 0.0437, 0.1188, 0.5298], ["Se", "4c", 0.3029, 0.25, 0.462], ["Se", "4c", 0.3685, 0.25, 0.8363], ["Se", "8d", 0.1731, 0.5572, 0.6319]], "relaxed_in": "r²SCAN", "starting_structure": "a measured one from the Crystallography Open Database"}, "values": {"neel_temperature_K": 212, "mean_field_temperature_K": 993, "curie_weiss_temperature_K": -307, "model_keeps_the_order": true, "magnon_bandwidth_meV": 142, "fastest_magnon_speed_km_per_s": 38, "slowest_magnon_speed_km_per_s": 12, "mean_spins_with_what_they_induce_μB": {"Fe": 4.19}, "chief_couplings": [{"pair": "Fe–Fe", "distance_Å": 2.74, "neighbours": 1, "spins": "parallel", "J_meV": 90.8}, {"pair": "Fe–Fe", "distance_Å": 2.86, "neighbours": 1, "spins": "opposed", "J_meV": -170.2}, {"pair": "Fe–Fe", "distance_Å": 5.53, "neighbours": 2, "spins": "opposed", "J_meV": 6.4}, {"pair": "Fe–Fe", "distance_Å": 7.51, "neighbours": 2, "spins": "opposed", "J_meV": -1.3}, {"pair": "Fe–Fe", "distance_Å": 8.81, "neighbours": 2, "spins": "opposed", "J_meV": -1.4}, {"pair": "Fe–Fe", "distance_Å": 8.81, "neighbours": 2, "spins": "opposed", "J_meV": 0.0}]}, "ground_state": {"method": "r²SCAN", "program": "dft", "energy_above_hull_meV_per_atom": 0, "magnetic_order": "antiferromagnetic"}, "notes_on_the_results": {"notes": ["In this calculation it is an insulator. The moment on Se3 (0.15 μB) counts as induced, and not as a spin.", "All of one atom's couplings add up to: Fe +257 meV. In such a sum each counts as positive where it favours this order. The model fades them out between 7 and 14 Å, and each sum is of the faded ones, though the chief couplings are given whole. In the model, parallel spins lie 168 meV per spin above this order, with the structure held.", "In the model this order is stable against every small turn, so no spiral, canting or other order lies lower.", "The remaining notes are on the crystal's structure and ground state.", "Against the structure on which the magnetic orders were first compared, the lowest one's relaxation strains the crystal by up to 1.5% and shifts atoms by up to 0.15 Å.", "Without a U, the gap in r²SCAN of a compound with moments on an open d shell can be several times too narrow."]}, "run_times": {"this_property": ["r²SCAN single point (36 atoms, 24 k-points, spin-polarised, light settings): 86 s on 16 vCPUs (Intel Xeon).", "r²SCAN single point with exchange couplings (36 atoms, 45 k-points, spin-polarised): 54 min on 32 vCPUs (Intel Xeon).", "UppASD, classical Heisenberg Monte Carlo temperature scan with the model's ground state and spin waves (8 spins and 452 couplings per cell, supercells of some thousands of spins): 18 s on 16 vCPUs (Intel Xeon).", "Together these used 29 vCPU-hours."]}}